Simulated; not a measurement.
{"formula": "Zn3BeS4", "space_group": "I-42m", "property": "pair of antisites", "of": {"defect": "Be and Zn on each other's sites", "charge": 0}, "method": {"name": "r²SCAN supercell, relaxed in a fixed cell", "program": "dft", "known_error": "It wasn't checked against measurement; in our tests larger cells changed it by up to 0.52 eV, and may change it by more where the two atoms aren't neighbours or leave their sites."}, "notes": ["Two nearby atoms of unlike elements, from among Be and Zn, were exchanged in a supercell of 64 atoms that repeats every 10.5 Å, and all atoms were relaxed in the fixed cell.", "Only the neutral defect was calculated, though in a crystal with a gap a charged one may cost less.", "An element's sites are numbered in the order in which the structure lists them.", "The remaining notes are on the crystal's structure and ground state.", "The gap in r²SCAN is typically 20 to 30% too narrow, by our tests."], "values": {"energy_to_exchange_two_nearby_atoms_eV": 0.11}, "structure": {"cell": {"a": 5.262, "c": 10.485}, "sites": [["Zn", "2a", 0, 0, 0], ["Zn", "4d", 0, 0.5, 0.25], ["Be", "2b", 0, 0, 0.5], ["S", "8i", 0.2329, 0.2329, 0.382]], "relaxed_in": "r²SCAN", "starting_structure": "a calculated one from the Alexandria database"}, "ground_state": {"method": "r²SCAN", "program": "dft", "energy_above_hull_meV_per_atom": 12, "magnetic_order": "none"}, "notes_on_the_results": {"notes": ["The cheapest pair is Be–Zn2 (3.71 Å), whose exchange takes 0.11 eV.", "The mean distance to the atoms that were nearest to each site goes from 2.13 to 2.31 Å with Zn on Be's site (4 S) and from 2.32 to 2.15 Å with Be on Zn2's site (4 S).", "The crystal's gap in r²SCAN is 3.37 eV, and the swap leaves no level deep in it, and no free electrons or holes.", "A learned potential (PET-OMat) gave DFT its first guesses, and found no other low minimum by pushing the atoms around this pair, leaving aside any in which it goes back. Also relaxed: Be–Zn1 (3.72 Å), 0.12 eV higher."]}, "run_times": {"this_property": ["The learned potential PET-OMat, relaxations of a supercell with an antisite pair (64 atoms, 2 defect positions): 30 s on 16 vCPUs (AMD EPYC).", "r²SCAN relaxation in a fixed cell, 3 runs (64 atoms, 9 k-points): from 20 s (3 steps) to 24 s (4 steps) on 16 vCPUs (AMD EPYC), summing to 66 s.", "r²SCAN single point, 6 runs (64 atoms): from 24 s (16 k-points) to 36 s (9 k-points, spin-polarised) on 16 vCPUs (AMD EPYC), summing to 3.0 min.", "r²SCAN single point, 2 runs (8 atoms): 5 s (72 k-points) and 8 s (128 k-points) on 4 vCPUs (AMD EPYC).", "Together these used 75 vCPU-minutes.", "Its runs, timed or not, include those on the perfect crystal."]}}